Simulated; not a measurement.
{"material": "amorphous SiO₂/largely crystalline HfO₂ with an oxide layer of 75% Mg and 25% Zr", "family": "dipole layers between amorphous silica and largely crystalline hafnia", "design": {"dopant": "Zr", "codopant": "Mg", "share": 75}, "added_cations_1e14_per_cm2": {"Mg": 5.44, "Zr": 1.81}, "method": "Learned potentials made this structure. NEP89 quenched the two films, and PET-MAD relaxed them, and then, with every mass set to 25 u, melted the middle of the stack at 5000 K, held it at 3200 K for 4.5 ps, cooled it to 1400 K in 9 ps and then to 100 K, and relaxed it. r²SCAN at 500 eV (PAW, Γ point, dipole correction) then relaxed it for up to 12 steps, towards 0.12 eV/Å. Atoms tagged 0 stayed where the potentials put them, and those tagged 2 moved as one body. The undoped stacks' and crystalline oxides' values were calculated beforehand in the DFT code, with the same PAW files. A threshold shift is the vacuum step of a blank, which is the same stack with a layer of HfO₂, less this stack's.", "check_against_measurements": "This method missed its check: for six elements, differences between mean shifts were 0.32 V off, where 0.25 was allowed and predicting no change gives 0.44. That supports a large change's direction, and not its size. The other quantities are unchecked. No measured shift was compared for Zr.", "limits": "There is no silicon channel, gate metal or fixed charge, and the layer was put at the interface by hand. The potentials have no explicit long-range electrostatics. PET-MAD's energies favour large dipoles more than r²SCAN's do, so it probably exaggerates differences between layers. The slab's free faces can set its gap. The melt's height is fixed by an assumed volume for each oxide, which the added thickness mostly repeats.", "note": "This is one small glass. Its step scatters from glass to glass by 0.6 to 1.2 V, depending on the layer, so only the mean of many is a prediction. A state's shares are as the DFT code divides it among the atoms, and another division would give other shares.", "zero_of_the_shifts": "The blank only adds HfO₂ to HfO₂, which should shift nothing, yet its vacuum step lies 0.26 ± 0.05 V from that of the stack with no layer, for an unknown cause. So the zero of these shifts is unsure by about that much, and those from the blank were mostly more negative than the measured ones. This layer's mean shift is negative from the blank and positive from the stack with no layer, so the calculation doesn't show which way it moves a threshold.", "threshold_shift_of_all_cells_V": {"mean": -0.155, "standard_error": 0.074, "cells": 128, "mean_from_the_stack_with_no_layer": 0.11}, "r2SCAN": {"vacuum_step_hafnia_less_silica_eV": 0.397, "slab_gap_eV": 3.533, "highest_filled_state_shares": {"Si": 0.0, "O": 0.95, "Hf": 0.05, "Zr": 0.0, "Mg": 0.0}, "lowest_empty_state_shares": {"Si": 0.29, "O": 0.65, "Hf": 0.0, "Zr": 0.01, "Mg": 0.05}, "threshold_shift_V": -2.263, "largest_force_left_eV_per_angstrom": 0.074, "dopants": {"Mg": {"effective_coordination_number": 3.85, "oxygen_bond_angstrom": 2.007, "share_of_its_oxygens_on_Si": 0.64, "share_of_its_oxygens_on_Hf": 0.36}, "Zr": {"effective_coordination_number": 5.24, "oxygen_bond_angstrom": 2.07, "share_of_its_oxygens_on_Si": 0.6, "share_of_its_oxygens_on_Hf": 0.3}}, "Si_O_Si_bridges": 40, "oxygens_on_one_Si": 16, "O_O_bonds": 0}, "structure_from_the_learned_potentials": {"cell_angstrom": [10.5, 10.5, 28.0], "elements": "Si O O O O Si O Si O O O O O O O O Si O O O O Si Si O Si Si Si Si O O O O O O O O O Si O O O Si Si O O O Si O Si Si Si Si O O Si O O O O O O O Si Si O O Si Si O Si O O O O O O O Hf O O O O O O Hf Hf Hf Hf Hf Hf Hf O O Hf Hf Hf Hf Hf Hf Hf Hf Hf Hf O O O O O Hf O O O Hf O O Hf O O O O O O O O O O O O O Hf O O Hf O O O O O Hf O O O O O Zr O Mg Mg Mg O O O O O O Mg O O Mg O Zr Mg", "tags": "000001100110010111111111100010001000000110111110011101001001010011111110221112121112121112222121111112212212211121221112221222122211222211122112111111111111111111", "positions_angstrom": [[9.438, 1.567, 7.168], [3.667, 6.087, 7.327], [10.252, 8.343, 5.547], [7.912, 2.169, 7.32], [0.241, 3.894, 8.449], [1.812, 8.062, 14.187], [8.586, 6.152, 15.711], [0.986, 3.529, 7.075], [6.335, 0.138, 7.082], [6.125, 6.355, 11.662], [3.78, 1.915, 10.575], [3.45, 8.221, 8.85], [4.907, 9.695, 5.19], [4.12, 1.388, 13.162], [9.073, 8.654, 8.046], [10.106, 0.724, 13.618], [2.234, 5.893, 11.787], [0.654, 2.777, 12.386], [1.137, 5.74, 10.506], [6.74, 4.503, 14.578], [0.216, 8.163, 14.182], [7.409, 7.397, 11.732], [8.817, 1.741, 14.041], [2.325, 7.112, 15.352], [10.373, 5.055, 9.604], [6.342, 1.71, 7.437], [2.511, 9.424, 8.26], [1.383, 8.343, 5.751], [2.296, 9.627, 14.495], [2.467, 2.821, 7.198], [5.47, 8.047, 7.131], [5.261, 2.635, 6.621], [9.137, 2.329, 15.45], [9.355, 0.16, 6.387], [1.267, 4.969, 6.401], [10.402, 2.577, 6.312], [9.43, 6.233, 8.787], [3.481, 10.419, 5.602], [10.253, 1.352, 8.562], [1.768, 10.29, 9.394], [5.43, 6.425, 9.18], [2.72, 5.62, 6.081], [5.155, 5.679, 10.597], [9.558, 4.308, 10.816], [5.944, 1.946, 9.014], [7.834, 7.769, 10.189], [3.45, 0.882, 11.774], [7.583, 8.795, 5.802], [6.082, 9.27, 6.267], [5.353, 2.446, 10.44], [7.361, 5.079, 15.904], [9.195, 7.801, 9.366], [2.229, 6.995, 5.317], [10.147, 0.768, 10.973], [9.071, 9.065, 6.458], [2.196, 9.582, 5.032], [1.912, 0.526, 12.09], [1.453, 8.596, 7.357], [3.56, 4.339, 5.414], [10.259, 8.936, 9.998], [3.37, 10.364, 7.242], [3.632, 6.268, 10.915], [4.518, 7.212, 8.139], [3.714, 2.834, 6.101], [7.422, 0.919, 14.002], [2.561, 4.743, 12.782], [0.459, 1.168, 12.291], [9.857, 3.873, 12.362], [5.264, 4.087, 10.5], [0.127, 0.04, 9.621], [8.658, 2.882, 12.869], [3.457, 1.497, 5.171], [0.218, 9.862, 20.942], [3.723, 2.088, 21.15], [6.905, 8.722, 17.342], [0.24, 0.962, 17.123], [5.185, 2.064, 15.467], [7.222, 0.616, 22.53], [3.672, 3.415, 17.428], [7.217, 9.862, 20.943], [1.958, 3.466, 19.31], [5.59, 3.443, 19.168], [1.928, 5.974, 19.036], [5.469, 7.023, 22.961], [7.168, 4.9, 18.866], [3.721, 0.614, 22.529], [9.053, 2.241, 17.505], [7.221, 10.132, 18.822], [2.047, 7.366, 17.444], [1.97, 8.453, 21.426], [8.97, 3.206, 21.446], [8.968, 4.58, 22.915], [1.971, 1.766, 22.966], [9.129, 7.709, 17.189], [5.47, 8.453, 21.426], [0.251, 10.126, 18.776], [1.901, 2.29, 17.553], [5.358, 2.167, 17.488], [5.319, 7.43, 17.811], [3.666, 4.834, 18.868], [3.652, 10.068, 18.852], [7.219, 5.872, 22.54], [3.719, 5.873, 22.54], [5.415, 8.745, 19.383], [8.969, 7.022, 22.961], [5.468, 9.827, 22.893], [8.775, 6.088, 18.722], [1.968, 4.58, 22.915], [5.471, 3.205, 21.447], [2.163, 2.231, 15.299], [8.812, 9.201, 15.834], [1.968, 8.711, 19.27], [0.219, 5.872, 22.539], [5.463, 6.033, 19.298], [3.718, 4.613, 20.961], [0.221, 0.616, 22.529], [8.988, 0.776, 18.987], [5.414, 0.714, 18.948], [1.96, 0.79, 19.012], [0.219, 4.614, 20.959], [5.469, 4.581, 22.914], [7.22, 4.615, 20.96], [3.637, 0.885, 17.154], [0.22, 2.091, 21.15], [8.973, 9.825, 22.894], [1.968, 7.022, 22.959], [7.547, 3.808, 17.051], [3.72, 7.336, 21.144], [0.219, 7.336, 21.142], [8.97, 8.452, 21.426], [0.249, 6.392, 17.245], [8.903, 3.514, 19.265], [1.972, 3.205, 21.446], [8.971, 1.765, 22.968], [7.219, 7.336, 21.143], [7.222, 2.09, 21.152], [0.241, 3.55, 17.378], [7.209, 1.044, 17.192], [0.114, 4.999, 18.786], [5.473, 1.765, 22.968], [1.971, 9.828, 22.894], [0.487, 8.865, 17.158], [9.017, 8.752, 19.083], [3.715, 9.861, 20.941], [3.575, 0.734, 15.106], [4.227, 9.954, 11.521], [9.572, 6.579, 14.064], [6.041, 2.881, 13.914], [1.583, 3.744, 14.103], [5.328, 9.931, 14.631], [8.606, 6.763, 12.482], [10.404, 4.863, 13.491], [6.816, 8.802, 12.305], [6.155, 1.852, 11.718], [2.2, 7.453, 12.541], [0.075, 9.858, 15.378], [6.476, 5.945, 16.991], [3.753, 6.194, 17.373], [7.082, 10.068, 15.737], [3.756, 8.729, 17.352], [5.954, 10.44, 12.85], [3.392, 8.283, 11.125]]}, "structure_after_r2SCAN": {"cell_angstrom": [10.5, 10.5, 28.0], "elements": "Si O O O O Si O Si O O O O O O O O Si O O O O Si Si O Si Si Si Si O O O O O O O O O Si O O O Si Si O O O Si O Si Si Si Si O O Si O O O O O O O Si Si O O Si Si O Si O O O O O O O Hf O O O O O O Hf Hf Hf Hf Hf Hf Hf O O Hf Hf Hf Hf Hf Hf Hf Hf Hf Hf O O O O O Hf O O O Hf O O Hf O O O O O O O O O O O O O Hf O O Hf O O O O O Hf O O O O O Zr O Mg Mg Mg O O O O O O Mg O O Mg O Zr Mg", "tags": "000001100110010111111111100010001000000110111110011101001001010011111110221112121112121112222121111112212212211121221112221222122211222211122112111111111111111111", "positions_angstrom": [[9.438, 1.567, 7.168], [3.667, 6.087, 7.327], [10.252, 8.343, 5.547], [7.912, 2.169, 7.32], [0.241, 3.894, 8.449], [1.646, 8.004, 14.01], [8.326, 6.033, 15.494], [0.986, 3.529, 7.075], [6.335, 0.138, 7.082], [6.141, 6.214, 11.594], [3.673, 1.875, 10.431], [3.45, 8.221, 8.85], [4.907, 9.695, 5.19], [3.97, 1.356, 13.007], [9.073, 8.654, 8.046], [9.968, 0.691, 13.538], [2.2, 5.826, 11.708], [0.549, 2.732, 12.273], [1.122, 5.697, 10.432], [6.478, 4.413, 14.334], [0.06, 8.162, 13.935], [7.343, 7.347, 11.618], [8.636, 1.689, 13.88], [2.051, 6.992, 15.161], [10.344, 5.046, 9.579], [6.342, 1.71, 7.437], [2.511, 9.424, 8.26], [1.383, 8.343, 5.751], [2.214, 9.527, 14.275], [2.467, 2.821, 7.198], [5.47, 8.047, 7.131], [5.261, 2.635, 6.621], [8.861, 2.334, 15.272], [9.355, 0.16, 6.387], [1.267, 4.969, 6.401], [10.402, 2.577, 6.312], [9.43, 6.233, 8.787], [3.481, 10.419, 5.602], [10.253, 1.352, 8.562], [1.725, 10.28, 9.363], [5.43, 6.408, 9.151], [2.72, 5.62, 6.081], [5.121, 5.623, 10.539], [9.484, 4.295, 10.735], [5.913, 1.888, 8.992], [7.737, 7.781, 10.076], [3.31, 0.843, 11.626], [7.583, 8.795, 5.802], [6.082, 9.27, 6.267], [5.242, 2.414, 10.365], [7.083, 4.982, 15.673], [9.164, 7.783, 9.364], [2.229, 6.995, 5.317], [9.997, 0.71, 10.923], [9.071, 9.065, 6.458], [2.196, 9.582, 5.032], [1.777, 0.487, 11.959], [1.453, 8.596, 7.357], [3.56, 4.339, 5.414], [10.249, 8.886, 10.002], [3.37, 10.364, 7.242], [3.613, 6.223, 10.862], [4.518, 7.212, 8.139], [3.714, 2.834, 6.101], [7.288, 0.806, 13.82], [2.505, 4.652, 12.678], [0.333, 1.128, 12.224], [9.75, 3.816, 12.267], [5.151, 4.041, 10.366], [0.081, -0.001, 9.607], [8.544, 2.804, 12.685], [3.457, 1.497, 5.171], [-0.068, 9.791, 20.701], [3.436, 2.017, 20.909], [6.655, 8.627, 17.121], [-0.051, 0.868, 16.886], [4.979, 1.97, 15.271], [6.935, 0.545, 22.289], [3.407, 3.334, 17.193], [6.93, 9.791, 20.702], [1.678, 3.39, 19.065], [5.306, 3.378, 18.943], [1.645, 5.892, 18.814], [5.182, 6.952, 22.72], [6.875, 4.833, 18.64], [3.434, 0.543, 22.288], [8.78, 2.158, 17.308], [6.95, 10.044, 18.604], [1.766, 7.281, 17.254], [1.683, 8.382, 21.185], [8.684, 3.135, 21.205], [8.681, 4.509, 22.674], [1.684, 1.695, 22.725], [8.851, 7.6, 16.986], [5.183, 8.382, 21.185], [-0.024, 10.037, 18.554], [1.633, 2.198, 17.331], [5.118, 2.1, 17.286], [5.041, 7.352, 17.564], [3.39, 4.752, 18.635], [3.39, 9.984, 18.619], [6.932, 5.801, 22.299], [3.432, 5.802, 22.299], [5.132, 8.673, 19.132], [8.682, 6.95, 22.72], [5.182, 9.756, 22.652], [8.486, 5.999, 18.486], [1.681, 4.509, 22.674], [5.184, 3.134, 21.206], [1.934, 2.128, 15.096], [8.556, 9.014, 15.55], [1.696, 8.63, 19.027], [-0.068, 5.801, 22.298], [5.19, 5.973, 19.057], [3.431, 4.542, 20.72], [-0.066, 0.545, 22.288], [8.719, 0.686, 18.777], [5.156, 0.643, 18.724], [1.684, 0.704, 18.768], [-0.068, 4.543, 20.718], [5.183, 4.51, 22.673], [6.933, 4.543, 20.719], [3.394, 0.812, 16.949], [-0.067, 2.02, 20.909], [8.686, 9.754, 22.653], [1.682, 6.951, 22.718], [7.225, 3.712, 16.834], [3.433, 7.265, 20.903], [-0.068, 7.264, 20.901], [8.683, 8.38, 21.185], [-0.026, 6.296, 17.018], [8.625, 3.436, 19.022], [1.685, 3.134, 21.205], [8.684, 1.694, 22.727], [6.933, 7.264, 20.902], [6.935, 2.019, 20.91], [-0.019, 3.461, 17.149], [6.965, 0.94, 16.973], [-0.16, 4.902, 18.559], [5.186, 1.694, 22.727], [1.684, 9.756, 22.653], [0.208, 8.772, 16.936], [8.74, 8.664, 18.849], [3.428, 9.79, 20.7], [3.371, 0.659, 14.929], [4.1, 9.93, 11.349], [9.443, 6.536, 13.95], [5.748, 2.8, 13.684], [1.458, 3.728, 14.007], [5.14, 9.848, 14.439], [8.616, 6.769, 12.286], [10.285, 4.806, 13.398], [6.64, 8.696, 12.189], [6.018, 1.859, 11.662], [2.112, 7.376, 12.418], [-0.198, 9.765, 15.194], [6.181, 5.866, 16.727], [3.473, 6.112, 17.155], [6.874, 9.952, 15.547], [3.481, 8.657, 17.104], [5.814, 10.369, 12.712], [3.34, 8.22, 11.087]]}, "run_times": ["melt and quench of 2 cells with the learned potential PET-MAD, 64 runs (162 atoms): 2,016 to 4,498 s each on 4 vCPUs (AMD EPYC, Intel Xeon).", "r²SCAN relaxation, 128 runs (162 atoms): 100 to 1,011 s each on 16 vCPUs (AMD EPYC, Intel Xeon).", "HSE06 single point, 4 runs (162 atoms): 415 to 846 s each on 16 vCPUs (AMD EPYC, Intel Xeon)."]}